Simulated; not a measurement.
{"formula": "AgF2", "space_group": "Pbca", "property": "phonon spectrum", "method": {"name": "harmonic phonons by finite displacements in r²SCAN", "program": "The DFT code for the forces and phonopy 4.13 for the interpolation, with our own scripts for the force constants and sums", "known_error": "In our tests of r²SCAN on magnetic insulators, mostly with a U, the highest optical frequency at Γ, without any longitudinal shift, was typically 1% from the measured one and at worst 35% (17 crystals), and the entropy, which lacks the spins' part, up to 22% too low (4)."}, "notes": ["The force constants are from frozen waves at 8 distinct wavevectors, on a superlattice that is at least 10 Å across.", "The LO–TO splitting is from Born charges and ε∞ found by perturbation theory with PBEsol+U, on the crystal as relaxed in PBEsol+U, with a U of 5 eV on Ag, so the longitudinal modes and the highest frequency are less sure than the rest.", "The optical frequencies at Γ are without the shift of the longitudinal modes.", "The sums over the modes are given whether or not the crystal survives to each temperature, and leave out anharmonicity, thermal expansion and the spins' part.", "An instability between the calculated wavevectors could be missed, as could a weak one to a uniform strain.", "The Debye temperature is that of a Debye spectrum with the same mean frequency, and can lie far from the usual one, which rests on the sound waves.", "The dispersion's lines are in the reciprocal axes of the conventional cell, and run from Γ up to the wave that doubles the primitive cell. A point with * is interpolated, which is least sure for the lowest branches, and can make a real mode imaginary. At ζ = 0 the longitudinal modes have their shift for that direction.", "Wavevectors q are in the reciprocal axes of the conventional cell.", "The remaining notes are on the crystal's structure and ground state.", "r²SCAN can choose the wrong magnetic order, or give one to a crystal that really has none."], "caution": "The crystal's structure or ground state is in some doubt; see the notes after the results.", "structure": {"cell": {"a": 5.145, "b": 5.622, "c": 5.782}, "sites": [["Ag", "4a", 0, 0, 0], ["F", "8c", 0.1872, 0.1978, 0.37]], "relaxed_in": "r²SCAN", "starting_structure": "a measured one from the Crystallography Open Database"}, "values": {"has_imaginary_modes": false, "highest_frequency_cm-1": 507, "optical_frequencies_at_gamma_cm-1": [31, 55, 74, 88, 93, 94, 114, 123, 129, 134, 154, 157, 167, 170, 180, 187, 189, 210, 232, 240, 280, 294, 296, 306, 310, 327, 330, 380, 382, 441, 449, 453, 457], "highest_longitudinal_frequency_at_gamma_cm-1": 507, "frequencies_at_zone_boundary_cm-1": {"q = (0, 0, 1/2)": [30, 30, 52, 52, 80, 80, 85, 85, 88, 88, 150, 150, 155, 155, 164, 164, 176, 176, 178, 178, 238, 238, 250, 250, 296, 296, 318, 318, 332, 332, 381, 381, 447, 447, 454, 454], "q = (0, 1/2, 0)": [44, 44, 71, 71, 90, 90, 96, 96, 116, 116, 118, 118, 136, 136, 150, 150, 168, 168, 184, 184, 245, 245, 249, 249, 282, 282, 286, 286, 395, 395, 404, 404, 438, 438, 444, 444], "q = (1/2, 0, 0)": [58, 58, 67, 67, 84, 84, 93, 93, 105, 105, 106, 106, 126, 126, 158, 158, 174, 174, 191, 191, 246, 246, 257, 257, 259, 259, 298, 298, 396, 396, 402, 402, 440, 440, 448, 448], "q = (1/2, 1/2, 1/2)": [66, 66, 66, 66, 84, 84, 84, 84, 117, 117, 117, 117, 136, 136, 136, 136, 195, 195, 195, 195, 226, 226, 226, 226, 314, 314, 314, 314, 374, 374, 374, 374, 449, 449, 449, 449], "q = (1/2, 1/2, 0)": [68, 68, 68, 68, 87, 87, 87, 87, 104, 104, 104, 104, 139, 139, 139, 139, 182, 182, 182, 182, 239, 239, 239, 239, 308, 308, 308, 308, 377, 377, 377, 377, 450, 450, 450, 450], "q = (1/2, 0, 1/2)": [70, 70, 70, 70, 87, 87, 87, 87, 103, 103, 103, 103, 153, 153, 153, 153, 181, 181, 181, 181, 252, 252, 252, 252, 277, 277, 277, 277, 399, 399, 399, 399, 444, 444, 444, 444], "q = (0, 1/2, 1/2)": [72, 72, 72, 72, 91, 91, 91, 91, 123, 123, 123, 123, 139, 139, 139, 139, 179, 179, 179, 179, 264, 264, 264, 264, 268, 268, 268, 268, 399, 399, 399, 399, 440, 440, 440, 440]}, "dispersion_cm-1": {"(ζ, 0, 0)": {"ζ = 0": [0, 0, 0, 31, 55, 74, 90, 93, 94, 114, 123, 129, 134, 154, 157, 167, 170, 187, 189, 192, 210, 232, 240, 280, 294, 300, 306, 310, 327, 330, 380, 382, 441, 453, 457, 507], "ζ = 1/4*": [31, 45, 54, 56, 71, 74, 83, 90, 97, 108, 118, 126, 127, 139, 160, 161, 178, 184, 184, 189, 226, 236, 248, 276, 278, 278, 284, 320, 346, 362, 403, 403, 431, 437, 456, 490], "ζ = 1/2": [58, 58, 67, 67, 84, 84, 93, 93, 105, 105, 106, 106, 126, 126, 158, 158, 174, 174, 191, 191, 246, 246, 257, 257, 259, 259, 298, 298, 396, 396, 402, 402, 440, 440, 448, 448]}, "(0, ζ, 0)": {"ζ = 0": [0, 0, 0, 31, 55, 74, 88, 93, 94, 114, 123, 129, 134, 155, 157, 169, 170, 180, 187, 189, 210, 232, 240, 280, 294, 296, 306, 310, 327, 331, 380, 382, 449, 453, 457, 506], "ζ = 1/4*": [20, 42, 58, 60, 71, 75, 82, 88, 92, 123, 130, 131, 141, 143, 144, 166, 168, 172, 185, 188, 223, 234, 252, 270, 280, 281, 298, 304, 350, 358, 401, 403, 434, 443, 452, 488], "ζ = 1/2": [44, 44, 71, 71, 90, 90, 96, 96, 116, 116, 118, 118, 136, 136, 150, 150, 168, 168, 184, 184, 245, 245, 249, 249, 282, 282, 286, 286, 395, 395, 404, 404, 438, 438, 444, 444]}, "(0, 0, ζ)": {"ζ = 0": [0, 0, 0, 34, 55, 74, 88, 93, 94, 114, 123, 134, 154, 157, 167, 169, 170, 180, 189, 189, 210, 232, 240, 280, 296, 306, 310, 327, 330, 340, 380, 382, 441, 449, 453, 457], "ζ = 1/4*": [18, 27, 34, 46, 65, 69, 87, 91, 92, 106, 138, 141, 154, 155, 164, 169, 171, 178, 184, 186, 223, 234, 240, 272, 296, 302, 312, 324, 330, 337, 380, 382, 443, 450, 451, 456], "ζ = 1/2": [30, 30, 52, 52, 80, 80, 85, 85, 88, 88, 150, 150, 155, 155, 164, 164, 176, 176, 178, 178, 238, 238, 250, 250, 296, 296, 318, 318, 332, 332, 381, 381, 447, 447, 454, 454]}}, "density_of_states": {"bin_width_cm-1": 40, "percent_of_modes": [1, 12, 16, 13, 12, 5, 9, 8, 2, 5, 7, 8, 0]}, "mean_frequency_cm-1": 217, "mean_frequency_by_element_cm-1": {"Ag": 147, "F": 252}, "debye_temperature_of_the_mean_frequency_K": 416, "widest_gap_cm-1": 15, "branch_groups": [{"branches": 20, "range_cm-1": [0, 195], "kinetic_energy_percent": {"F": 52, "Ag": 48}}, {"branches": 16, "range_cm-1": [210, 507], "kinetic_energy_percent": {"F": 85, "Ag": 15}}], "zero_point_energy_meV_per_atom": 40.4, "vibrational_free_energy_meV_per_atom": {"50 K": 40, "100 K": 36, "200 K": 19, "298 K": -7, "600 K": -130, "1000 K": -352}, "vibrational_entropy_J_per_K_mol_atoms": {"50 K": 3.5, "100 K": 10.3, "200 K": 21.8, "298 K": 30.3, "600 K": 46.7, "1000 K": 59.2}, "isochoric_heat_capacity_J_per_K_mol_atoms": {"50 K": 6.5, "100 K": 13.2, "200 K": 19.8, "298 K": 22.3, "600 K": 24.2, "1000 K": 24.7}, "isochoric_specific_heat_at_298_K_J_per_g_K": 0.458, "mean_on_site_force_constant_N_per_m": {"Ag": 212, "F": 88}, "rms_displacement_along_one_axis_at_298_K_Å": {"Ag": 0.105, "F": 0.138}, "rms_displacement_along_one_axis_at_0_K_Å": {"Ag": 0.041, "F": 0.07}, "rms_displacement_by_axis_at_298_K_Å": {"Ag": {"a": 0.101, "b": 0.095, "c": 0.117}, "F": {"a": 0.136, "b": 0.133, "c": 0.146}}}, "ground_state": {"method": "r²SCAN", "program": "dft", "energy_above_hull_meV_per_atom": 0, "magnetic_order": "antiferromagnetic"}, "notes_on_the_results": {"notes": ["The zone's boundary is listed only where a wave doubles the cell. The softest mode there has 73% of its kinetic energy on Ag and 27% on F, and moves the atoms mostly along b.", "The forces are those of its calculated antiferromagnetic order at 0 K.", "The remaining notes are on the crystal's structure and ground state.", "Without a U, the gap in r²SCAN of a compound with moments on an open d shell can be several times too narrow."]}, "run_times": {"this_property": ["r²SCAN single point, 49 runs (spin-polarised): from 23 s (12 atoms, 384 k-points) to 3.2 min (24 atoms, 192 k-points) on 16 vCPUs, summing to 58 min.", "PBEsol+U single point, 4 runs (12 atoms, spin-polarised): from 8 s to 10 s (both of those: 54 k-points) on 4 vCPUs (AMD EPYC), summing to 34 s.", "PBEsol+U search for the lowest filling of the orbitals, 2 runs (12 atoms, 3×3×3 k-mesh, spin-polarised, light settings): 4 to 9 s each on 4 vCPUs (AMD EPYC).", "PBEsol+U relaxation (12 atoms, 54 k-points, spin-polarised, 7 steps): 22 s on 4 vCPUs (AMD EPYC).", "PBEsol+U relaxation (12 atoms, 240 k-points, spin-polarised, 2 steps): 11 s on 16 vCPUs (AMD EPYC).", "PBEsol+U single point with band energies, 3 runs (12 atoms, 240 k-points, spin-polarised): from 11 s (bands at 81 k-points) to 13 s (bands at 132 k-points) on 16 vCPUs, summing to 36 s.", "PBEsol+U DFPT permittivity and Born charges with their ground state (12 atoms, 128 k-points, 128-point k-mesh for the field's response in a reduced basis, spin-polarised): 2.8 min on 16 vCPUs (AMD EPYC).", "phonopy, phonon spectrum and thermal properties from given force constants (12 atoms): 3 s on 4 vCPUs (AMD EPYC).", "phonopy, phonon density of states from given force constants (12 atoms): 2 s on 4 vCPUs (AMD EPYC).", "phonopy, phonon dispersion from given force constants (12 atoms): 2 s on 4 vCPUs (AMD EPYC).", "Together these used 16 vCPU-hours."]}}